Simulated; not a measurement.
{"formula": "Ba3SrSb2O9", "space_group": "P-1", "property": "point defect", "of": {"defect": "interstitial H"}, "method": {"name": "HSE06 supercell at one k-point, with the atoms held where r²SCAN left them after a search in PBEsol, and corrected for its size", "program": "VASP 6.6.1, with our DFT code for the band gap and the permittivities, and pydefect 0.10.1 for the correction"}, "notes": ["Charges from +1 to −1 were calculated, in a supercell of 90 atoms whose images lie 10.6 Å apart. There, at one mean-value k-point, away from Γ, VASP relaxed eleven defect structures with PBEsol, and then, with r²SCAN, the best at each charge that the defect held. A relaxation stops, often at its first step in the second functional, once it is predicted to gain under 4 meV more in the first or 8 meV in the second, and that gain is counted. One that runs out of steps may have up to 50 meV left. The size correction (after Kumagai and Oba) uses a static permittivity of 16 to 28 by axis.", "VASP then ran HSE06 on four of the defect's structures and on the perfect cell, with the atoms held. Those are the states that were stable in r²SCAN or might become so, and the hybrid hasn't tested any other charge. The valence-band top is the perfect cell's highest level, moved by r²SCAN's step from its k-point to the true top, and the gap of 5.1 eV is HSE06's by our DFT code. These values leave out spin–orbit coupling, which hardly changes the ground state's gap.", "Only its likeliest places were calculated, so a lower one may have been missed. Only the nearest neighbours are listed, so longer bonds may be left out.", "The remaining notes are on the crystal's structure and ground state.", "The gap in r²SCAN is typically 20 to 30% too narrow, by our tests."], "caution": "Some of these results are doubtful; see the notes after them.", "values": {"host_band_gap_eV": 5.12, "stable_charges": [1, -1], "transition_levels": [{"charges": "+1/-1", "above_valence_band_eV": 3.72, "below_conduction_band_eV": 1.41}]}, "structure": {"cell": {"a": 6.114, "b": 6.118, "c": 15.173, "alpha": 90.17, "beta": 91.99, "gamma": 119.79}, "sites": [["Ba", "2i", 0.0115, 1.005, 0.2498], ["Ba", "2i", 0.3087, 0.6465, 0.9067], ["Ba", "2i", 0.3567, 0.6781, 0.5976], ["Sr", "1a", 0, 0, 0], ["Sr", "1b", 0, 0, 0.5], ["Sb", "2i", 0.3087, 0.6493, 0.344], ["Sb", "2i", 0.3591, 0.6874, 0.1562], ["O", "2i", 0.0542, 0.5641, 0.2346], ["O", "2i", 0.0815, 0.327, 0.3939], ["O", "2i", 0.1761, 0.8421, 0.3981], ["O", "2i", 0.1774, 0.3999, 0.0767], ["O", "2i", 0.2756, 0.908, 0.0906], ["O", "2i", 0.3131, 0.1996, 0.891], ["O", "2i", 0.4151, 0.2602, 0.5713], ["O", "2i", 0.4378, 0.486, 0.2544], ["O", "2i", 0.5151, 0.9468, 0.2612]], "relaxed_in": "r²SCAN", "starting_structure": "a measured one from the Crystallography Open Database"}, "ground_state": {"method": "r²SCAN", "program": "our DFT code", "energy_above_hull_meV_per_atom": 0, "magnetic_order": "none"}, "notes_on_the_results": {"notes": ["As the Fermi level rises through the gap, the defect's charge goes from +1 to −1. (+1/−1) lies 3.72 eV above the valence-band top and 1.41 eV below the conduction-band bottom. It takes more than one electron at once (negative U), and there the charge 0 lies 0.76 eV higher.", "Counting from the valence-band top, the study from r²SCAN's energies, in the same gap, has (+1/0) at 3.72 eV; (0/−1) at 3.73 eV. That study's energy at a charge of 0 isn't plain r²SCAN's, whose self-interaction tends to spread a carrier. The trapped electron's energy is taken from its orbital, as calculated in the same structure without that carrier. Not all of that study's levels are settled.", "At a charge of +1, it has 1 O at 1.01 Å. At a charge of −1, it has 1 O at 0.99 Å, and one O atom has moved 1.1 Å towards it.", "With self-interaction taken out, the study in r²SCAN traps an electron 1.40 eV from the conduction-band bottom, at a charge of 0. Methods can differ by half an eV or more on such a carrier, even on one structure.", "In r²SCAN the lowest state at a charge of −1 came from the proton's own structure, and lies 0.48 eV below the best from the other starting structures. From +1 to that state the H stays bonded to O, and one Sb–O bond lengthens from 2.04 to 2.77 Å.", "HSE06 often makes so wide a gap too narrow, by a few tenths of an eV or, in the widest, by over 2 eV, so levels may lie further from one edge or both than is given, and one just inside the true gap may be missed."], "on_the_method": {"known_error": "This sort of defect wasn't checked systematically, but donors' levels deeper than 0.1 eV were 0.3 eV from measured ones on average, and anion vacancies' 0.5 eV."}}, "run_times": {"this_property": ["Our DFT code, r²SCAN single point (30 atoms, 24 k-points): 8 s on 16 vCPUs (Intel Xeon).", "Our DFT code, HSE06 single point with band energies (30 atoms, 12 k-points, bands at 4 k-points): 5.0 min on 16 vCPUs (Intel Xeon).", "Our DFT code, r²SCAN single point with band energies (30 atoms, 50 k-points, bands at 4 k-points): 22 s on 16 vCPUs (Intel Xeon).", "Our DFT code, r²SCAN DFPT Γ-point phonons, permittivity and Born charges with their ground state (30 atoms, 24 k-points, further k-points of its own for the field's response): 2.7 min on 16 vCPUs (AMD EPYC).", "pydefect, finite-size charge corrections, 22 runs: 2 to 3 s each on 4 vCPUs, summing to 51 s.", "Its runs, timed or not, include those on the perfect crystal, and the semilocal search for the defect's structures."]}}